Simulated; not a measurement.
{"material": "amorphous B₆₀H₃₄Si₆ at 1.976 g/cm³", "family": "covalent amorphous films", "design": {"base": "B", "second": "H", "second_percent": 34, "third": "Si", "third_percent": 6, "fourth": null, "fourth_percent": 0, "packing": 97}, "nominal_atomic_percent": {"B": 60.0, "H": 34.0, "Si": 6.0}, "method": "One cell of this glass, which learned potentials quenched from the melt and DFT then relaxed. One cell's values scatter about the glass's. Springs hindered gas molecules from forming while it was hot, and where there is Si they also hinder any O from bonding to C or H. The density is an input. So fast a quench leaves far more dangling bonds than a real film has, and the composition may really crystallise or unmix. VASP then calculated the cells in r²SCAN+rVV10 at one k-point, without spin. A cell counts as relaxed if no force is over 0.15 eV/Å. A learned potential proposes how the ions follow a strain or a field, and directions in which it slides are pinned. That can leave one cell's modulus a fifth too high. The moduli are Voigt's averages, an upper bound. Neighbours are counted within 0.4 Å of the sum of their covalent radii but not across four-membered rings, and their means are over the atoms other than hydrogen. The mean bond length averages each kind of bond's median, and leaves out bonds to hydrogen. The formation energy is from the elements' crystals and molecules, whose runs had their own cutoff and k-meshes, with no correction. The electrons' responses are plain r²SCAN's. The spectrum is of independent electrons on a finer mesh, with the empty bands raised by HSE06's shift. The index is at 633 nm, from ε∞ in a finite field, with that spectrum's dispersion. A defect's absorption can pull a cell's index below √ε∞.", "check_against_measurements": {"summary": "Against measurements on deposited films, at their measured densities, this method's mean error, and its root-mean-square error in a change, were: Young's modulus 15% high and 31% (9 cases, and 4 with no value); index 31% high and 76% (10 cases, and 7 with no value); dielectric constant κ 4% low and 23% (13 cases, and 1 with no value). Over amorphous materials of all sorts, they were 1% high and 2% for 50 bond lengths, and 1% high and 13% for 53 coordination numbers. The index did no better than predicting no change. No formation energy or thermal conductivity was compared.", "properties": {"Young's modulus": {"bar": "missed, with an error in a change of 31%, against a bar of 22% and 143% for predicting no change", "least_change_taken_as_resolved": "37%"}, "dielectric constant κ": {"bar": "missed, with an error in a change of 23%, against a bar of 15% and 40% for predicting no change", "least_change_taken_as_resolved": "27%"}, "mean bond length": {"bar": "missed, with an error in a change of 2.7% among films, against a bar of 2% and 22% for predicting no change", "least_change_taken_as_resolved": "4%"}, "mean coordination number": {"bar": "missed, with an error in a change of 13% (15% among films), against a bar of 10% and 69% for predicting no change", "least_change_taken_as_resolved": "17%"}}, "failed": {"refractive index": "an error in a change of 76%, against a bar of 3.5% and 18% for predicting no change"}}, "atoms_in_the_cell": {"B": 78, "H": 44, "Si": 8}, "density_g_per_cm3": 1.976, "youngs_modulus_gpa": 154.095, "mean_coordination": 5.942, "mean_bond_length_angstrom": 1.792, "formation_energy_ev_per_atom": 0.082, "pressure_gpa": 10.672, "static_dielectric_constant": 9.258, "refractive_index": 2.665, "bulk_modulus_gpa": 112.723, "shear_modulus_gpa": 60.564, "electronic_dielectric_constant": 7.564, "hse06_gap_between_levels_at_gamma_ev": 1.001, "failures": [], "structure_from_the_learned_potential": {"cubic_cell_side_angstrom": 9.777, "positions_angstrom": {"B": [[4.108, 4.802, 5.671], [1.063, 7.49, 6.171], [7.674, 9.367, 7.842], [8.252, 0.901, 6.695], [1.193, 9.209, 6.642], [6.002, 7.352, 9.757], [7.065, 3.366, 8.194], [6.446, 3.125, 5.402], [3.36, 0.275, 4.368], [7.834, 9.408, 5.271], [5.444, 8.989, 0.239], [6.293, 4.952, 7.66], [9.46, 1.393, 1.29], [1.109, 2.161, 0.556], [7.176, 2.283, 6.785], [3.597, 3.807, 8.629], [4.359, 1.288, 7.515], [7.339, 3.985, 6.574], [9.473, 0.331, 5.364], [0.599, 9.598, 8.181], [9.011, 8.664, 4.316], [3.373, 4.918, 7.274], [4.672, 7.365, 2.383], [4.902, 5.704, 6.855], [4.68, 5.089, 8.438], [8.732, 5.016, 9.671], [5.869, 2.078, 8.137], [3.088, 3.521, 6.139], [0.205, 0.964, 6.949], [8.208, 3.405, 9.438], [5.486, 1.92, 6.3], [4.25, 2.274, 8.891], [5.576, 6.351, 1.292], [6.339, 7.944, 1.528], [5.424, 3.604, 8.998], [5.937, 4.808, 5.775], [4.684, 6.271, 9.559], [0.397, 7.874, 7.737], [5.609, 8.73, 2.897], [1.946, 3.18, 1.831], [4.655, 7.909, 8.85], [0.912, 1.93, 2.3], [9.196, 4.347, 2.746], [4.085, 0.517, 2.761], [1.576, 3.889, 0.343], [2.829, 9.484, 1.61], [9.333, 6.775, 6.536], [9.139, 1.985, 9.47], [6.949, 8.408, 6.49], [4.895, 7.594, 4.036], [0.615, 5.26, 0.225], [3.247, 7.807, 1.574], [4.629, 3.177, 5.209], [8.031, 7.512, 5.376], [9.705, 7.184, 4.906], [3.705, 8.416, 4.941], [0.8, 8.69, 5.012], [2.192, 8.803, 4.21], [0.135, 3.769, 9.031], [3.077, 7.362, 3.711], [3.755, 1.988, 6.116], [4.919, 9.417, 4.235], [8.264, 7.743, 7.515], [3.063, 2.445, 7.631], [9.039, 2.568, 2.584], [2.304, 0.278, 3.059], [8.974, 8.787, 8.758], [1.047, 4.801, 1.972], [9.214, 5.492, 1.475], [0.776, 3.399, 3.092], [3.69, 8.885, 0.095], [8.965, 0.736, 8.312], [3.255, 7.192, 9.7], [8.049, 2.352, 1.029], [4.482, 9.003, 1.633], [8.055, 4.124, 1.363], [1.979, 8.331, 2.59], [3.876, 6.21, 1.276]], "H": [[1.697, 5.619, 2.497], [8.404, 4.361, 6.241], [4.018, 1.761, 0.151], [1.985, 2.085, 7.855], [0.736, 1.987, 6.772], [2.767, 4.149, 9.592], [1.109, 8.198, 0.366], [2.602, 6.311, 3.879], [8.411, 2.158, 3.493], [9.316, 0.22, 1.424], [7.008, 1.796, 1.179], [8.905, 6.575, 1.849], [1.095, 3.444, 4.225], [6.92, 2.894, 4.348], [2.336, 9.496, 6.708], [4.579, 1.546, 2.447], [3.414, 5.246, 1.74], [9.711, 1.241, 4.652], [0.198, 6.356, 4.12], [7.521, 7.962, 1.68], [9.395, 5.63, 6.833], [2.054, 6.868, 6.146], [7.161, 7.377, 9.43], [2.006, 1.614, 9.684], [4.475, 2.964, 4.057], [6.009, 0.22, 0.108], [5.389, 3.923, 2.75], [2.034, 3.574, 5.605], [3.696, 8.263, 6.196], [0.898, 7.947, 2.33], [1.302, 1.057, 3.166], [5.668, 3.689, 0.394], [3.095, 1.185, 5.28], [6.733, 9.473, 8.504], [8.778, 4.775, 3.767], [0.432, 3.789, 7.884], [3.658, 5.396, 4.774], [6.362, 1.272, 8.825], [3.101, 3.102, 2.074], [8.928, 8.777, 3.13], [4.257, 0.124, 7.636], [2.38, 5.556, 7.418], [8.873, 8.433, 0.108], [7.021, 5.696, 3.305]], "Si": [[6.055, 0.239, 5.645], [6.371, 4.791, 2.085], [5.079, 7.666, 6.952], [1.836, 9.672, 9.67], [6.474, 6.394, 4.666], [7.645, 6.152, 8.465], [1.397, 6.89, 9.18], [6.948, 0.349, 3.487]]}}, "structure_relaxed_by_dft": {"cubic_cell_side_angstrom": 9.777, "positions_angstrom": {"B": [[4.108, 4.824, 5.639], [1.037, 7.45, 6.229], [7.658, 9.383, 7.846], [8.303, 0.925, 6.686], [1.182, 9.187, 6.665], [6.019, 7.363, 0.072], [7.088, 3.368, 8.165], [6.496, 3.141, 5.391], [3.371, 0.29, 4.35], [7.858, 9.381, 5.237], [5.489, 9.033, 0.297], [6.302, 4.943, 7.704], [9.477, 1.372, 1.304], [1.136, 2.16, 0.583], [7.211, 2.295, 6.776], [3.7, 3.815, 8.73], [4.431, 1.344, 7.496], [7.336, 4.024, 6.566], [9.531, 0.292, 5.392], [0.611, 9.567, 8.253], [9.035, 8.649, 4.303], [3.363, 4.76, 7.274], [4.478, 7.413, 2.348], [4.9, 5.661, 6.849], [4.691, 5.112, 8.435], [8.759, 5.041, 9.637], [5.937, 2.067, 8.157], [3.134, 3.495, 5.979], [0.244, 0.931, 6.984], [8.221, 3.404, 9.449], [5.545, 1.905, 6.223], [4.319, 2.281, 8.887], [5.42, 6.359, 1.317], [6.439, 7.914, 1.636], [5.491, 3.633, 9.007], [5.925, 4.795, 5.698], [4.646, 6.344, 9.517], [0.323, 7.857, 7.792], [5.499, 8.809, 2.694], [1.955, 3.151, 1.892], [4.755, 7.935, 8.808], [0.968, 1.855, 2.37], [9.111, 4.236, 2.69], [3.991, 0.587, 2.72], [1.586, 3.873, 0.405], [2.62, 9.577, 1.599], [9.274, 6.784, 6.574], [9.171, 1.996, 9.491], [6.992, 8.459, 6.478], [4.862, 7.604, 3.988], [0.645, 5.192, 0.179], [3.099, 7.924, 1.478], [4.703, 3.216, 5.131], [8.008, 7.51, 5.339], [9.688, 7.141, 4.944], [3.709, 8.415, 4.936], [0.813, 8.636, 5.061], [2.181, 8.798, 4.222], [0.157, 3.707, 9.047], [3.05, 7.379, 3.607], [3.843, 2.001, 6.077], [4.921, 9.388, 4.163], [8.248, 7.772, 7.602], [3.137, 2.581, 7.593], [9.1, 2.428, 2.65], [2.179, 0.325, 3.105], [8.956, 8.812, 8.82], [1.018, 4.728, 1.978], [9.22, 5.435, 1.469], [0.714, 3.355, 3.132], [3.799, 9.014, 9.667], [8.965, 0.738, 8.338], [3.211, 7.312, 9.569], [8.093, 2.422, 1.123], [4.296, 9.112, 1.565], [8.004, 4.226, 1.255], [1.85, 8.41, 2.59], [3.736, 6.324, 1.195]], "H": [[1.626, 5.574, 2.512], [8.39, 4.421, 6.23], [4.083, 1.773, 0.154], [2.042, 2.252, 7.817], [0.815, 1.933, 6.77], [2.836, 4.114, 9.693], [0.779, 7.641, 0.581], [2.556, 6.332, 3.78], [8.472, 1.959, 3.549], [9.322, 0.2, 1.418], [7.039, 1.884, 1.29], [8.99, 6.513, 1.899], [0.96, 3.464, 4.277], [6.986, 2.896, 4.336], [2.337, 9.468, 6.734], [4.5, 1.625, 2.465], [3.203, 5.381, 1.624], [0.013, 1.202, 4.689], [0.174, 6.29, 4.167], [7.597, 7.728, 1.824], [9.333, 5.648, 6.916], [2.051, 6.84, 6.23], [7.2, 7.238, 9.62], [2.052, 1.744, 9.61], [4.542, 2.992, 3.981], [6.142, 0.23, 0.256], [5.454, 3.842, 2.723], [2.097, 3.512, 5.423], [3.698, 8.246, 6.173], [0.765, 8.025, 2.371], [1.178, 1.063, 3.416], [5.724, 3.713, 0.412], [3.109, 1.156, 5.293], [6.654, 9.48, 8.428], [8.645, 4.675, 3.691], [0.486, 3.71, 7.905], [3.642, 5.495, 4.801], [6.42, 1.291, 8.878], [3.122, 3.123, 2.104], [9.046, 8.719, 3.109], [4.291, 0.178, 7.574], [2.336, 5.334, 7.432], [8.821, 8.518, 0.183], [6.954, 5.719, 3.243]], "Si": [[6.08, 0.247, 5.519], [6.306, 4.803, 2.006], [5.21, 7.611, 6.926], [2.068, 0.115, 9.532], [6.452, 6.402, 4.598], [7.638, 6.172, 8.473], [1.32, 6.884, 9.207], [7.106, 0.284, 3.376]]}}, "run_times": ["melt and quenches on learned NEPs in LAMMPS, and an anneal on PET-MAD-S 1.6, 6 runs (129 to 132 atoms): 6,360 to 11,001 s each on 4 vCPUs (AMD EPYC, Intel Xeon).", "r²SCAN+rVV10 relaxation in VASP, 6 runs (129 to 132 atoms): 444 to 941 s each on 16 vCPUs (AMD EPYC, Intel Xeon).", "r²SCAN response to a field in VASP, 4 runs (130 to 132 atoms): 635 to 1,255 s each on 16 vCPUs (AMD EPYC).", "r²SCAN+rVV10 force constants in VASP, 4 runs (130 to 132 atoms): 451 to 793 s each on 16 vCPUs (AMD EPYC, Intel Xeon).", "r²SCAN+rVV10 elastic constants in VASP, with no result: 749 s on 16 vCPUs (AMD EPYC).", "HSE06 levels in VASP, 4 runs (130 to 132 atoms): 36 to 74 s each on 16 vCPUs (AMD EPYC, Intel Xeon).", "r²SCAN optical spectrum in VASP, 4 runs (130 to 132 atoms): 183 to 390 s each on 16 vCPUs (AMD EPYC).", "r²SCAN+rVV10 elastic constants in VASP, 5 runs (129 to 132 atoms): 695 to 1,618 s each on 16 vCPUs (AMD EPYC)."]}